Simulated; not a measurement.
{"material": "amorphous H₅₀Si₅₀ at 1.691 g/cm³", "family": "covalent amorphous films", "design": {"base": "Si", "second": "H", "second_percent": 50, "third": null, "third_percent": 0, "fourth": null, "fourth_percent": 0, "packing": 84}, "nominal_atomic_percent": {"H": 50.0, "Si": 50.0}, "method": "One cell of this glass, which learned potentials quenched from the melt and DFT then relaxed. One cell's values scatter about the glass's. Springs hindered gas molecules from forming while it was hot, and where there is Si they also hinder any O from bonding to C or H. The density is an input. So fast a quench leaves far more dangling bonds than a real film has, and the composition may really crystallise or unmix. VASP then calculated the cells in r²SCAN+rVV10 at one k-point, without spin. A cell counts as relaxed if no force is over 0.15 eV/Å. A learned potential proposes how the ions follow a strain or a field, and directions in which it slides are pinned. That can leave one cell's modulus a fifth too high. The moduli are Voigt's averages, an upper bound. Neighbours are counted within 0.4 Å of the sum of their covalent radii but not across four-membered rings, and their means are over the atoms other than hydrogen. The mean bond length averages each kind of bond's median, and leaves out bonds to hydrogen. The formation energy is from the elements' crystals and molecules, whose runs had their own cutoff and k-meshes, with no correction. The electrons' responses are plain r²SCAN's. The spectrum is of independent electrons on a finer mesh, with the empty bands raised by HSE06's shift. The index is at 633 nm, from ε∞ in a finite field, with that spectrum's dispersion. A defect's absorption can pull a cell's index below √ε∞.", "check_against_measurements": {"summary": "Against measurements on deposited films, at their measured densities, this method's mean error, and its root-mean-square error in a change, were: Young's modulus 15% high and 31% (9 cases, and 4 with no value); index 31% high and 76% (10 cases, and 7 with no value); dielectric constant κ 4% low and 23% (13 cases, and 1 with no value). Over amorphous materials of all sorts, they were 1% high and 2% for 50 bond lengths, and 1% high and 13% for 53 coordination numbers. The index did no better than predicting no change. No formation energy or thermal conductivity was compared.", "properties": {"Young's modulus": {"bar": "missed, with an error in a change of 31%, against a bar of 22% and 143% for predicting no change", "least_change_taken_as_resolved": "37%"}, "dielectric constant κ": {"bar": "missed, with an error in a change of 23%, against a bar of 15% and 40% for predicting no change", "least_change_taken_as_resolved": "27%"}, "mean bond length": {"bar": "missed, with an error in a change of 2.7% among films, against a bar of 2% and 22% for predicting no change", "least_change_taken_as_resolved": "4%"}, "mean coordination number": {"bar": "missed, with an error in a change of 13% (15% among films), against a bar of 10% and 69% for predicting no change", "least_change_taken_as_resolved": "17%"}}, "failed": {"refractive index": "an error in a change of 76%, against a bar of 3.5% and 18% for predicting no change"}}, "atoms_in_the_cell": {"H": 76, "Si": 76}, "density_g_per_cm3": 1.691, "youngs_modulus_gpa": 37.683, "mean_coordination": 4.0, "mean_bond_length_angstrom": 2.339, "formation_energy_ev_per_atom": 0.119, "pressure_gpa": 1.116, "static_dielectric_constant": 7.253, "refractive_index": 2.641, "bulk_modulus_gpa": 28.408, "shear_modulus_gpa": 14.733, "electronic_dielectric_constant": 6.096, "hse06_gap_between_levels_at_gamma_ev": 2.824, "failures": [], "structure_from_the_learned_potential": {"cubic_cell_side_angstrom": 12.949, "positions_angstrom": {"H": [[11.48, 6.971, 1.547], [6.359, 1.332, 5.504], [7.022, 3.35, 0.473], [6.706, 2.217, 2.289], [1.85, 8.556, 7.055], [10.313, 11.73, 5.155], [7.19, 5.654, 1.09], [7.542, 9.089, 11.782], [5.97, 0.069, 1.628], [1.9, 8.278, 2.415], [9.819, 3.94, 8.047], [10.682, 7.649, 10.525], [7.258, 2.783, 7.162], [6.127, 5.684, 7.06], [6.439, 4.002, 8.722], [5.183, 10.178, 12.231], [5.17, 11.031, 3.796], [7.26, 0.151, 3.515], [5.598, 6.723, 3.046], [4.154, 11.406, 1.477], [0.881, 6.176, 8.207], [8.372, 7.32, 0.179], [1.2, 4.919, 1.799], [12.043, 4.733, 7.561], [7.917, 7.517, 8.001], [2.358, 7.842, 9.166], [12.009, 9.691, 4.5], [11.685, 2.901, 2.705], [5.64, 0.819, 10.45], [12.125, 3.355, 5.223], [12.378, 6.668, 12.259], [10.534, 4.392, 3.802], [11.609, 0.751, 4.51], [8.397, 1.235, 8.232], [6.911, 6.349, 11.633], [4.573, 0.043, 6.175], [3.497, 3.911, 12.309], [1.368, 6.024, 3.515], [3.101, 5.728, 9.994], [8.418, 12.358, 6.385], [11.214, 5.44, 10.563], [4.545, 1.845, 3.231], [9.104, 3.823, 10.064], [8.336, 5.037, 6.555], [4.107, 9.047, 2.896], [7.213, 11.214, 11.105], [5.131, 7.588, 1.114], [2.651, 3.507, 3.103], [2.947, 0.127, 2.708], [9.316, 12.001, 3.448], [3.584, 5.799, 1.285], [2.575, 1.155, 4.973], [3.927, 2.86, 10.252], [9.495, 6.143, 4.623], [1.282, 3.033, 5.405], [3.32, 10.017, 4.908], [6.595, 11.515, 12.885], [6.227, 9.025, 2.403], [0.688, 6.617, 10.325], [5.677, 1.258, 7.962], [11.421, 6.834, 8.614], [11.716, 7.439, 4.406], [4.856, 3.581, 1.585], [2.597, 7.103, 5.243], [11.241, 4.573, 1.758], [6.497, 8.374, 10.061], [8.172, 4.025, 2.496], [4.328, 2.356, 6.338], [3.655, 9.709, 7.284], [7.137, 11.488, 6.926], [4.672, 4.296, 5.214], [2.348, 11.762, 4.832], [1.272, 9.832, 5.154], [7.98, 10.819, 5.573], [11.803, 2.177, 7.224], [7.325, 11.121, 2.066]], "Si": [[5.671, 5.525, 11.727], [0.807, 3.134, 9.514], [9.125, 9.004, 3.528], [10.299, 4.624, 0.612], [4.043, 9.888, 11.323], [12.773, 0.363, 3.666], [9.42, 10.086, 9.077], [9.851, 12.673, 6.205], [5.491, 1.297, 11.857], [3.013, 12.353, 1.411], [8.984, 8.434, 7.484], [10.684, 3.632, 5.056], [4.534, 6.088, 9.805], [0.37, 3.529, 11.734], [1.082, 11.067, 0.991], [1.706, 3.533, 1.959], [3.773, 3.424, 7.203], [12.451, 7.298, 5.692], [3.311, 0.797, 12.498], [11.947, 12.827, 11.678], [10.824, 11.624, 8.074], [6.435, 6.495, 4.261], [0.008, 10.761, 7.907], [8.448, 5.318, 1.792], [8.316, 8.797, 0.058], [8.699, 0.38, 3.217], [10.876, 9.123, 10.623], [5.413, 4.851, 8.058], [11.94, 8.377, 1.369], [12.814, 2.125, 2.142], [1.846, 4.191, 6.145], [2.935, 0.138, 8.84], [11.809, 5.345, 11.918], [1.055, 12.822, 7.485], [9.88, 2.446, 12.845], [8.658, 6.76, 3.567], [10.481, 9.585, 12.851], [0.103, 9.736, 10.063], [12.08, 11.66, 2.194], [0.702, 9.181, 6.353], [8.555, 2.752, 10.943], [7.733, 11.561, 9.768], [12.533, 1.529, 8.351], [5.049, 8.385, 9.703], [5.044, 9.254, 7.573], [2.863, 12.013, 10.912], [6.722, 12.925, 0.355], [1.302, 8.768, 1.139], [5.914, 8.442, 5.521], [8.698, 0.812, 9.628], [8.069, 9.354, 5.537], [10.608, 11.899, 0.382], [9.776, 4.822, 6.855], [1.478, 6.157, 4.985], [7.513, 9.656, 2.03], [2.407, 3.007, 12.766], [9.363, 1.738, 5.022], [4.542, 9.728, 4.134], [11.334, 9.702, 3.184], [6.542, 3.355, 12.017], [10.988, 0.362, 9.628], [4.877, 0.055, 7.63], [6.018, 4.209, 4.576], [0.757, 11.362, 11.605], [12.136, 1.859, 12.81], [2.721, 8.182, 12.306], [2.982, 2.431, 9.178], [0.522, 4.761, 7.942], [10.775, 6.887, 7.279], [4.29, 6.671, 0.311], [7.243, 2.511, 5.711], [5.475, 2.896, 2.742], [1.473, 7.868, 10.354], [1.616, 0.045, 5.182], [8.93, 0.545, 0.903], [6.214, 11.226, 8.044]]}}, "structure_relaxed_by_dft": {"cubic_cell_side_angstrom": 12.949, "positions_angstrom": {"H": [[11.452, 6.971, 1.53], [6.36, 1.362, 5.483], [7.067, 3.318, 0.471], [6.715, 2.216, 2.31], [1.861, 8.544, 7.06], [10.368, 11.773, 5.137], [7.213, 5.607, 1.143], [7.545, 9.076, 11.766], [5.955, 0.1, 1.672], [1.883, 8.287, 2.436], [9.873, 3.918, 8.066], [10.622, 7.645, 10.537], [7.249, 2.826, 7.164], [6.126, 5.677, 7.102], [6.398, 3.948, 8.759], [5.175, 10.189, 12.268], [5.156, 11.066, 3.842], [7.293, 0.135, 3.556], [5.634, 6.757, 3.047], [4.135, 11.422, 1.443], [0.978, 6.162, 8.184], [8.39, 7.304, 0.201], [1.128, 4.933, 1.748], [12.072, 4.793, 7.512], [7.905, 7.502, 7.995], [2.403, 7.875, 9.181], [12.038, 9.686, 4.475], [11.641, 2.847, 2.668], [5.659, 0.793, 10.457], [12.177, 3.36, 5.216], [12.382, 6.661, 12.239], [10.576, 4.437, 3.806], [11.629, 0.804, 4.509], [8.357, 1.216, 8.187], [6.936, 6.337, 11.634], [4.588, 0.024, 6.158], [3.505, 3.92, 12.276], [1.34, 6.005, 3.515], [3.089, 5.696, 10.039], [8.402, 12.411, 6.391], [11.186, 5.418, 10.529], [4.529, 1.87, 3.233], [9.084, 3.819, 10.052], [8.356, 5.014, 6.575], [4.121, 9.069, 2.904], [7.237, 11.244, 11.159], [5.138, 7.637, 1.1], [2.62, 3.537, 3.076], [2.914, 0.138, 2.705], [9.397, 12.03, 3.426], [3.577, 5.818, 1.292], [2.556, 1.164, 4.984], [3.918, 2.818, 10.254], [9.507, 6.162, 4.697], [1.281, 2.972, 5.42], [3.293, 10.012, 4.933], [6.58, 11.522, 12.924], [6.225, 9.053, 2.445], [0.714, 6.581, 10.303], [5.68, 1.26, 7.963], [11.443, 6.887, 8.615], [11.712, 7.434, 4.394], [4.867, 3.584, 1.557], [2.595, 7.062, 5.261], [11.304, 4.543, 1.722], [6.489, 8.382, 10.09], [8.237, 3.974, 2.564], [4.368, 2.356, 6.337], [3.658, 9.745, 7.308], [7.192, 11.395, 6.98], [4.649, 4.322, 5.21], [2.358, 11.747, 4.808], [1.254, 9.831, 5.135], [8.038, 10.844, 5.554], [11.807, 2.187, 7.169], [7.389, 11.13, 2.072]], "Si": [[5.69, 5.519, 11.752], [0.796, 3.123, 9.494], [9.133, 8.993, 3.526], [10.306, 4.612, 0.616], [4.036, 9.892, 11.348], [12.768, 0.362, 3.655], [9.4, 10.085, 9.071], [9.844, 12.69, 6.187], [5.473, 1.29, 11.857], [2.987, 12.37, 1.402], [8.975, 8.422, 7.48], [10.734, 3.654, 5.054], [4.52, 6.072, 9.847], [0.35, 3.541, 11.712], [1.059, 11.07, 0.981], [1.673, 3.555, 1.928], [3.777, 3.409, 7.199], [12.448, 7.295, 5.68], [3.278, 0.81, 12.483], [11.926, 12.819, 11.644], [10.809, 11.616, 8.055], [6.449, 6.511, 4.275], [12.941, 10.741, 7.902], [8.474, 5.273, 1.852], [8.302, 8.781, 0.059], [8.724, 0.394, 3.229], [10.849, 9.118, 10.621], [5.401, 4.833, 8.089], [11.924, 8.377, 1.37], [12.806, 2.108, 2.111], [1.846, 4.149, 6.131], [2.934, 0.12, 8.813], [11.78, 5.348, 11.893], [1.042, 12.806, 7.471], [9.881, 2.443, 12.822], [8.682, 6.744, 3.611], [10.466, 9.592, 12.852], [0.083, 9.712, 10.063], [12.046, 11.675, 2.172], [0.711, 9.167, 6.346], [8.537, 2.738, 10.924], [7.726, 11.555, 9.8], [12.517, 1.532, 8.305], [5.035, 8.375, 9.734], [5.034, 9.244, 7.597], [2.847, 12.015, 10.897], [6.691, 12.939, 0.385], [1.287, 8.766, 1.152], [5.924, 8.467, 5.535], [8.669, 0.808, 9.589], [8.08, 9.375, 5.532], [10.567, 11.916, 0.362], [9.804, 4.808, 6.873], [1.456, 6.132, 4.989], [7.514, 9.658, 2.034], [2.394, 3.035, 12.735], [9.378, 1.775, 5.025], [4.526, 9.754, 4.159], [11.331, 9.713, 3.176], [6.541, 3.341, 12.03], [10.967, 0.373, 9.595], [4.893, 0.045, 7.617], [5.999, 4.228, 4.576], [0.737, 11.349, 11.588], [12.139, 1.846, 12.777], [2.701, 8.183, 12.308], [2.97, 2.412, 9.169], [0.545, 4.763, 7.924], [10.781, 6.894, 7.281], [4.297, 6.688, 0.318], [7.24, 2.545, 5.71], [5.474, 2.909, 2.734], [1.473, 7.853, 10.344], [1.613, 0.027, 5.166], [8.903, 0.577, 0.91], [6.217, 11.21, 8.071]]}}, "run_times": ["melt and quenches on learned NEPs in LAMMPS, and an anneal on PET-MAD-S 1.6, 6 runs (152 atoms): 5,994 to 6,077 s each on 4 vCPUs (AMD EPYC).", "r²SCAN+rVV10 relaxation in VASP, 6 runs (152 atoms): 494 to 1,990 s each on 16 vCPUs (AMD EPYC).", "r²SCAN response to a field in VASP, 4 runs (152 atoms): 838 to 1,658 s each on 16 vCPUs (AMD EPYC).", "r²SCAN+rVV10 force constants in VASP, 4 runs (152 atoms): 364 to 670 s each on 16 vCPUs (AMD EPYC, Intel Xeon).", "r²SCAN+rVV10 elastic constants in VASP, 6 runs (152 atoms): 925 to 1,185 s each on 16 vCPUs (AMD EPYC).", "HSE06 levels in VASP, 4 runs (152 atoms): 97 to 198 s each on 16 vCPUs (AMD EPYC).", "r²SCAN optical spectrum in VASP, 4 runs (152 atoms): 312 to 417 s each on 16 vCPUs (AMD EPYC)."]}